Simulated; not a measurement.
{"formula": "PdCuZnGa", "space_group": "F-43m", "property": "relaxed structure and formation energy", "method": {"name": "r²SCAN", "program": "dft", "known_error": "On alloys and other crystals with few anions or none in our tests, it missed measured formation enthalpies by 0.05 eV per atom and volumes by 1.5% on average. Its competing phases and elements may have used any of our builds. Put on one zero, their energies agreed within 0.13 meV per atom in nine of ten, but about one magnetic run in fifty ended in another state."}, "notes": ["A learned potential took the relaxation's first steps, and DFT finished it. No distortion of lower symmetry was looked for, except any that an order of spins or orbitals brings, so the crystal may be unstable against one.", "The hull is built from a list of measured and predicted phases of these elements, in the same method. Most of those were relaxed by a learned potential and then loosely by DFT, which in a few left the potential's cell as it was.", "In our tests the cohesive energies of 22 transition metals missed by 0.4 eV per atom on average, and a compound carries its elements' errors in proportion.", "The states at the Fermi level are averaged over about 0.1 eV.", "The formation energy is relative to fcc Pd (ferromagnetic in r²SCAN, unlike the real metal; the moments lower that metal by about 10 meV per Pd atom), fcc Cu, hcp Zn and α-Ga.", "Our list of phases has no other structure of this formula, so none was compared."], "values": {"formation_energy_eV_per_atom": -0.336, "energy_above_hull_meV_per_atom": 47, "cohesive_energy_eV_per_atom": 3.41, "band_gap_eV": 0.0, "states_at_fermi_level_per_eV_per_atom": 0.27, "unenhanced_sommerfeld_coefficient_mJ_per_K2_per_mol_of_atoms": 0.63, "density_g_per_cm3": 9.34, "volume_Å3_per_atom": 13.56, "magnetic_order": "none", "dimensions_of_bonding": 3, "is_polar": false, "nearest_neighbours_Å": {"Cu–Zn": 2.6, "Pd–Ga": 2.6, "Pd–Zn": 2.6}, "neighbours": {"Pd": "4 Zn at 2.60 Å, 4 Ga at 2.60 Å and 6 Cu at 3.00 Å", "Cu": "4 Zn at 2.60 Å, 4 Ga at 2.60 Å and 6 Pd at 3.00 Å", "Zn": "4 Pd at 2.60 Å, 4 Cu at 2.60 Å and 6 Ga at 3.00 Å", "Ga": "4 Pd at 2.60 Å, 4 Cu at 2.60 Å and 6 Zn at 3.00 Å"}, "lowest_mixture_of_other_formulas": [{"formula": "PdGa", "space_group": "P2_13", "share_of_atoms": 0.461, "formation_energy_eV_per_atom": -0.656, "structure_is_from": "the Materials Project"}, {"formula": "Cu5Zn8", "space_group": "I-43m", "share_of_atoms": 0.342, "formation_energy_eV_per_atom": -0.126, "structure_is_from": "the Materials Project"}, {"formula": "Cu6ZnGa", "space_group": "P-6m2", "share_of_atoms": 0.158, "formation_energy_eV_per_atom": -0.092, "structure_is_from": "OQMD"}, {"formula": "PdZn", "space_group": "P4/mmm", "share_of_atoms": 0.04, "formation_energy_eV_per_atom": -0.596, "structure_is_from": "the Materials Project"}], "energy_above_that_mixture_meV_per_atom": 47}, "structure": {"cell": {"a": 6.008}, "sites": [["Pd", "4a", 0, 0, 0], ["Cu", "4b", 0.5, 0.5, 0.5], ["Zn", "4c", 0.25, 0.25, 0.25], ["Ga", "4d", 0.75, 0.75, 0.75]], "relaxed_in": "r²SCAN", "before_relaxation": {"source": "a calculated one from the Open Quantum Materials Database", "space_group": "F-43m", "cell": {"a": 6.081}, "sites": [["Pd", "4a", 0, 0, 0], ["Cu", "4b", 0.5, 0.5, 0.5], ["Zn", "4c", 0.25, 0.25, 0.25], ["Ga", "4d", 0.75, 0.75, 0.75]]}}, "notes_on_the_results": {"notes": ["No lower state came from starting with parallel spins."]}, "run_times": {"relaxation_and_ground_state": ["The learned potential PET-MAD, first guess at the structure, which DFT may not use (4 atoms): 8 s on 4 vCPUs (AMD EPYC).", "r²SCAN single point, 4 runs (4 atoms): from 4 s (6×6×6 k-mesh, spin-polarised) to 7 s (8×8×8 k-mesh, spin-polarised, light settings) on 4 vCPUs (AMD EPYC), summing to 21 s.", "r²SCAN relaxation, 2 runs (4 atoms): 8 s (9×9×9 k-mesh, 5 steps) and 14 s (16×16×16 k-mesh, 4 steps) on 4 vCPUs (AMD EPYC).", "r²SCAN single point with band energies (4 atoms, 9×9×9 k-mesh, bands at 145 k-points): 9 s on 4 vCPUs (AMD EPYC).", "Together these used 4.0 vCPU-minutes."]}}